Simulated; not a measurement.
{"material": "amorphous Ga₁₇In₆Te₇₇", "family": "selector and phase-change alloys", "design": {"base": "Te", "second": "In", "second_percent": 6, "third": "Ga", "third_percent": 17, "fourth": null, "fourth_percent": 0}, "nominal_atomic_percent": {"Ga": 17.0, "In": 6.0, "Te": 77.0}, "method": "One cell of this glass. A learned potential (a NEP) made a melt of about 100 atoms at 1400 K. The DFT code then cooled it on r²SCAN+rVV10's own forces, from 1200 to 300 K at 14 K/ps under 0.3 GPa, at Γ, with large-core PAW datasets, a cutoff of 300 eV, a smearing of 0.15 eV, steps of 12 fs and a loose convergence of the electrons. It then relaxed the atoms and the volume at 0 K, with its usual datasets. One cell's values scatter about the glass's. The load was chosen to bring six trial glasses near their measured densities when a learned potential cooled them. So fast a quench leaves more disorder than a real glass has, and the composition may really crystallise or unmix. The DFT code calculated the cells in r²SCAN+rVV10 at Γ, without spin. A cell counts as relaxed if no force is over 0.15 eV/Å. A learned potential proposes how the ions follow a strain or a field, and directions in which it slides are pinned. That can leave one cell's modulus a fifth too high. The moduli are Voigt's averages, an upper bound. Neighbours are counted within 0.4 Å of the sum of their covalent radii but not across four-membered rings, and their means are over the atoms. The mean bond length averages each kind of bond's median. The formation energy is from the elements' crystals, in the same build and at the same cutoff but on their own k-meshes, with no correction. The electrons' responses are plain r²SCAN's. ε∞ and the Born charges are by perturbation theory, on a shifted 2×2×2 mesh. The spectrum is the DFT code's, of independent electrons on a 2×2×2 mesh, with the empty bands raised by HSE06's shift. Tauc's line is fitted where α is 100,000 to 400,000 per cm. The index is at 1550 nm, from that spectrum alone. The index leaves out the defects' absorption, below the Tauc gap or under 0.25 eV in r²SCAN. From that cut up to the foot of the range of Tauc's fit, or to 0.2 eV above the cut if that is higher, ε₂ is capped by a curve of Tauc's form, (1 − cut/E)², which is scaled to meet the spectrum there, so that ε₂ falls to zero with no step. That shape is a choice. The cut, and the share of ε₂ that the cap keeps, are the whole glass's. A nearly gapless cell's index can be a fifth from the others'. In plain r²SCAN this cell's gap is 0.41 eV at Γ, but 0.25 eV on the spectrum's mesh, so a gap at Γ overstates its band gap.", "check_against_measurements": "None of these values has been checked against measurements.", "atoms_in_the_cell": {"Ga": 16, "In": 6, "Te": 75}, "density_g_per_cm3": 5.59, "youngs_modulus_gpa": null, "mean_coordination": 2.804, "mean_bond_length_angstrom": 2.748, "formation_energy_ev_per_atom": -0.123, "refractive_index": 4.026, "tauc_gap_ev": 0.69, "bulk_modulus_gpa": null, "shear_modulus_gpa": null, "hse06_gap_between_levels_at_gamma_ev": 0.578, "failures": ["It gave no response to a field. Its gap in r²SCAN is under 0.25 eV, at Γ or on a 2×2×2 mesh, which is too narrow for a response to a field."], "structure_relaxed_by_dft": {"cubic_cell_side_angstrom": 15.006, "positions_angstrom": {"Ga": [[8.566, 4.628, 3.56], [7.143, 13.255, 0.287], [13.807, 11.357, 6.098], [1.953, 3.439, 0.016], [0.677, 2.51, 7.613], [12.159, 3.093, 3.136], [0.628, 7.599, 13.888], [4.37, 11.937, 4.202], [9.338, 0.967, 2.786], [1.699, 11.62, 11.596], [4.427, 4.094, 8.333], [12.39, 8.728, 10.971], [5.545, 11.313, 7.067], [7.263, 2.13, 0.425], [14.314, 13.818, 9.281], [2.224, 6.05, 2.853]], "In": [[4.359, 0.541, 6.685], [1.464, 0.424, 12.326], [14.899, 8.993, 2.67], [12.442, 5.138, 9.08], [7.533, 1.828, 11.499], [4.887, 6.353, 14.477]], "Te": [[5.457, 0.251, 0.342], [10.568, 7.513, 4.065], [3.496, 12.258, 13.387], [5.372, 10.19, 9.411], [2.509, 9.063, 5.477], [12.042, 11.159, 2.597], [14.315, 12.07, 12.868], [8.711, 7.716, 12.015], [7.392, 7.065, 0.603], [13.725, 11.353, 8.69], [1.086, 2.895, 4.958], [3.868, 4.491, 1.472], [11.209, 1.036, 4.465], [6.406, 10.792, 0.569], [9.181, 9.498, 5.541], [0.587, 14.015, 14.562], [14.202, 1.856, 11.606], [6.877, 3.286, 9.005], [9.25, 5.355, 10.55], [9.248, 5.153, 6.095], [4.904, 4.382, 5.756], [3.215, 2.575, 12.846], [13.282, 2.096, 0.926], [11.333, 11.144, 10.903], [13.268, 4.749, 4.893], [6.699, 6.47, 3.206], [0.458, 12.054, 2.702], [2.421, 5.654, 5.494], [10.027, 9.33, 2.027], [0.215, 4.904, 8.59], [5.512, 5.311, 11.903], [8.411, 12.491, 9.678], [8.839, 13.472, 13.235], [11.215, 7.84, 13.207], [11.352, 11.888, 5.149], [2.986, 1.912, 8.787], [14.967, 5.029, 14.163], [14.913, 13.502, 5.043], [10.887, 13.944, 0.065], [8.803, 13.389, 2.393], [13.843, 0.646, 7.495], [11.334, 3.537, 6.975], [5.922, 13.798, 9.487], [12.188, 7.845, 8.566], [3.198, 1.283, 4.245], [7.698, 12.721, 6.46], [7.16, 2.421, 3.106], [5.77, 10.695, 12.896], [6.072, 7.71, 8.351], [13.996, 9.267, 0.015], [3.119, 12.333, 2.003], [10.484, 4.702, 1.781], [3.689, 6.188, 9.687], [15.001, 7.94, 11.313], [10.067, 1.705, 0.316], [2.222, 9.399, 10.334], [1.853, 13.747, 10.051], [1.216, 4.331, 11.556], [8.84, 8.484, 8.041], [9.944, 14.561, 8.702], [5.701, 14.801, 12.075], [3.42, 12.819, 6.549], [6.432, 13.701, 4.131], [10.241, 1.438, 10.706], [14.641, 5.879, 2.431], [7.662, 3.87, 13.51], [5.413, 9.644, 5.023], [2.821, 8.601, 2.466], [12.926, 14.274, 11.517], [9.963, 10.616, 13.394], [11.61, 4.553, 11.721], [0.923, 1.51, 1.464], [6.912, 1.805, 6.664], [14.443, 8.86, 5.463], [3.026, 8.478, 14.441]]}}, "notes_on_the_results": {"why_null": "Values of youngs_modulus_gpa, bulk_modulus_gpa and shear_modulus_gpa that aren't known to be sound are left out."}, "run_times": ["melt and quench on a learned NEP in LAMMPS, and an anneal on PET-MAD-S 1.6, of which only 4 hot melts are used here, 6 runs (97 to 103 atoms): 944 to 1,308 s each on 4 vCPUs (AMD EPYC).", "r²SCAN+rVV10 dynamics in the DFT code, for one of a quench's four stages, 16 runs (97 to 103 atoms): 180 to 279 s each on one H100.", "r²SCAN+rVV10 relaxation, 4 runs (97 to 103 atoms): 121 to 249 s each on 8 vCPUs (Intel Xeon).", "r²SCAN optical spectrum and HSE06 levels in the DFT code, 4 runs (97 to 103 atoms): 135 to 244 s each on 16 vCPUs (AMD EPYC).", "r²SCAN+rVV10 elastic constants in the DFT code, with the ions' moves proposed by the learned potential PET-MAD-S 1.6, 4 runs (97 to 103 atoms): 200 to 262 s each on 16 vCPUs (AMD EPYC, Intel Xeon).", "r²SCAN response to a field in the DFT code, 2 runs (97 to 103 atoms): 24 to 29 s each on one H100.", "r²SCAN+rVV10 force constants in the DFT code, along moves proposed by the learned potential PET-MAD-S 1.6, 2 runs (97 to 103 atoms): 130 to 174 s each on 16 vCPUs (AMD EPYC, Intel Xeon)."]}